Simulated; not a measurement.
{"formula": "Hf2ZrCo", "space_group": "Cmcm", "property": "electric field gradients and quadrupole couplings", "method": {"name": "r²SCAN", "program": "dft", "known_error": "In our tests on 74 crystals, none a known magnet or with a U, 83 quadrupole couplings lay typically 10% from the measured ones, but small ones can be far off, and in four salts with nearly degenerate d orbitals Fe's Mössbauer splittings were mostly 1.6 to 3 times too large."}, "notes": ["The gradients are for atoms at rest. Vzz is the tensor's principal value of largest size. A coupling is the size of eQVzz/h, for the isotope's tabulated quadrupole moment Q (Stone, IAEA, INDC(NDS)-0833, 2021).", "Spin–orbit coupling is left out, which can move the gradients at and beside Hf. In our tests it moved some heavy elements' by next to nothing, and Bi's in Bi₂Se₃ by over half.", "The gradients are those of the magnetic state, whose order, uneven filling of the orbitals or slight distortion can give a site a gradient or an asymmetry that the structure's symmetry forbids. Where it makes a site's atoms differ, the largest is given. An NQR line leaves out the hyperfine field of that order, which would split it.", "The remaining notes are on the crystal's structure and ground state.", "r²SCAN puts the magnetic metals Cr, Fe and Co too low in energy beside many of their compounds, so one that has been made can seem unstable, most of all where that element is among its competing phases."], "caution": "Some of these results are doubtful; see the notes after them.", "values": {"sites": {"Hf": {"Vzz_1e21_V_per_m2": -4.91, "asymmetry": 0.35, "isotope": "177Hf", "quadrupole_coupling_size_MHz": 400, "highest_NQR_line_MHz": 84.7}, "Zr": {"Vzz_1e21_V_per_m2": 4.37, "asymmetry": 0.11, "isotope": "91Zr", "quadrupole_coupling_size_MHz": 18.6, "highest_NQR_line_MHz": 5.57}, "Co": {"Vzz_1e21_V_per_m2": 8.07, "asymmetry": 0.05, "Vzz_axis": "along a", "isotope": "59Co", "quadrupole_coupling_size_MHz": 82.0, "highest_NQR_line_MHz": 17.6}}}, "structure": {"cell": {"a": 3.233, "b": 10.943, "c": 8.804}, "sites": [["Hf", "8f", 0, 0.1363, 0.0589], ["Zr", "4c", 0, 0.4263, 0.25], ["Co", "4c", 0, 0.7333, 0.25]], "relaxed_in": "r²SCAN", "starting_structure": "a calculated one from the Alexandria database"}, "ground_state": {"method": "r²SCAN", "program": "dft", "energy_above_hull_meV_per_atom": 68, "magnetic_order": "antiferromagnetic"}, "notes_on_the_results": {"notes": ["By Löwdin's projections, Co's d orbitals hold 7.86 electrons, and dxy + dx²−y² − (dxz + dyz)/2 − dz² is +0.05, with z along the axis of Vzz. These counts move charge from anions to cations, so they compare only between sites with like neighbours, and to about 0.03 electron. A positive imbalance makes Vzz more positive, but uneven p orbitals, which aren't counted, often outweigh it.", "At Hf and Zr, a coarser mesh of k-points may change the gradient by up to a quarter, or by 0.04 × 10²¹ V/m² where it is small.", "The remaining notes are on the crystal's structure and ground state.", "DFT often gives a metal weak moments that the real one lacks, so this one's may not be real."]}, "run_times": {"this_property": ["r²SCAN single point with electric field gradients, 6 runs (16 atoms, spin-polarised): from 38 s (264 k-points) to 3.5 min (560 k-points) on 16 vCPUs, summing to 13 min.", "r²SCAN single point, 2 runs (16 atoms, 324 k-points, spin-polarised): 81 s to 2.9 min each on 16 vCPUs.", "Together these used 4.7 vCPU-hours."]}}